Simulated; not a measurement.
{"formula": "Na3Sr2PaSe6", "space_group": "C2/m", "property": "spin–orbit splittings at the band edges", "method": {"name": "r²SCAN with spin–orbit coupling", "program": "dft", "known_error": "In our tests on 11 semiconductors with no atom heavier than tellurium, r²SCAN's split-off energies were typically 5% under the measured ones (in Carrier and Wei, arXiv:cond-mat/0403409), while its gaps are usually too narrow, and its spin splittings have had only one test against measurement (Sakano et al., arXiv:1205.3005)."}, "notes": ["The bands, and so the gap, were made self-consistent with spin–orbit coupling, with no atom moved.", "The crystal has an inversion, which with time reversal keeps every level twofold, so no band's spins are split.", "Coordinates of k are in the reciprocal axes of the conventional cell.", "The remaining notes are on the crystal's structure and ground state.", "Few compounds of Pa have been made, so a missing competing phase is likelier than usual.", "The gap in r²SCAN+rVV10 is typically 20 to 30% too narrow, by our tests.", "With spin–orbit coupling a gap in r²SCAN+rVV10 is usually too narrow, so it needn't be nearer the real one than the gap without."], "structure": {"cell": {"a": 7.47, "b": 12.935, "c": 7.255, "beta": 110.31}, "sites": [["Na", "2a", 0, 0, 0], ["Na", "4g", 0, 0.3311, 0], ["Sr", "4h", 0, 0.1667, 0.5], ["Pa", "2d", 0, 0.5, 0.5], ["Se", "4i", 0.2749, 0, 0.7352], ["Se", "8j", 0.2333, 0.347, 0.7412]], "relaxed_in": "r²SCAN+rVV10", "starting_structure": "a calculated one from the Alexandria database"}, "values": {"r²SCAN_gap_without_the_coupling_eV": 1.9, "r²SCAN_gap_with_the_coupling_eV": 1.77, "valence_top_at": "zone-boundary point k = (0, 1, 0.5)", "conduction_bottom_at": "zone-boundary point k = (0, 0, 0.5)", "valence_spin_splitting_meV": 0, "valence_spin_splitting_coefficient_α_eV_Å": 0, "conduction_spin_splitting_meV": 0, "conduction_spin_splitting_coefficient_α_eV_Å": 0}, "ground_state": {"method": "r²SCAN+rVV10", "program": "dft", "energy_above_hull_meV_per_atom": 0, "magnetic_order": "none"}, "notes_on_the_results": {"notes": ["Without the coupling, neither edge is a threefold level that lies clear of the other bands, so no split-off energy is given."]}, "run_times": {"this_property": ["r²SCAN single point, 2 runs (12 atoms): 16 s (30 k-points) and 36 s (5×5×5 k-mesh) on 4 vCPUs (Intel Xeon).", "r²SCAN single point with band energies (12 atoms, 30 k-points, bands at 78 k-points): 23 s on 16 vCPUs (Intel Xeon).", "r²SCAN single point with band energies (12 atoms, 30 k-points, bands at 33 k-points): 27 s on 4 vCPUs (Intel Xeon).", "r²SCAN+SOC single point with band energies (12 atoms, 30 k-points, with a search for the band edges over many further k-points): 22 s on 16 vCPUs (Intel Xeon).", "Together these used 17 vCPU-minutes."]}}